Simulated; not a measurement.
{"formula": "Ba2LaRhO6", "space_group": "C2/m", "property": "band gap", "method": {"name": "HSE06, without phonons or spin–orbit coupling", "program": "dft", "known_error": "In our one test on a magnet of a 4d or 5d metal HSE06's gap was about 2 eV wider than the measured one, and in 44 magnetic insulators of 3d metals it missed by 0.7 eV on average."}, "notes": ["The least direct gap is taken within one spin.", "HSE06's band edges were sought on its k-mesh, at points where the ground state's bands lie at or near their edges, and where its own levels pointed to a narrower gap. So a place that symmetry doesn't fix is usually taken from those bands, and is only rough.", "Coordinates of k are in the reciprocal axes of the conventional cell.", "The remaining notes are on the crystal's structure and ground state.", "Without a U, r²SCAN can turn an insulating oxide or halide with moments into a metal.", "r²SCAN can give a metal moments that are too large, or that the real one lacks, and can choose the wrong order."], "caution": "Some of these results are doubtful; see the notes after them.", "values": {"band_gap_eV": 1.16, "gap_type": "indirect", "valence_top_at": "near k = (0, 0.4, 0.4)", "conduction_bottom_at": "near k = (0.2, 0.2, −0.2)", "least_direct_gap_eV": 1.3, "least_direct_gap_at": "near k = (0, 0.4, 0.2)"}, "structure": {"cell": {"a": 10.439, "b": 6.014, "c": 6.089, "beta": 125.3}, "sites": [["Ba", "4i", 0.2477, 0, 0.7453], ["La", "2a", 0, 0, 0], ["Rh", "2d", 0, 0.5, 0.5], ["O", "4i", 0.2734, 0, 0.2268], ["O", "8j", 0.0244, 0.2703, 0.2983]], "relaxed_in": "r²SCAN", "starting_structure": "a calculated one from the Open Quantum Materials Database"}, "ground_state": {"method": "r²SCAN", "program": "dft", "energy_above_hull_meV_per_atom": 0, "band_gap_eV": 0.0, "magnetic_order": "ferromagnetic"}, "notes_on_the_results": {"notes": ["Both edges belong to the minority spin.", "HSE06 can hold up moments and open a false gap in a compound of a 4d or 5d metal that is really a metal, as many ruthenates and molybdates are.", "The structure was relaxed as a metal's, since r²SCAN leaves it no gap.", "The remaining notes are on the crystal's structure and ground state.", "The crystal's relaxation began in space group P4/mnc with 20 atoms in the primitive cell, and didn't keep that symmetry.", "The ground state leaves out spin–orbit coupling, which is strong on Rh, and can change or remove the moments, and with them the order and any gap."]}, "run_times": {"this_property": ["HSE06 single point with band energies (10 atoms, 5×5×5 k-mesh, bands at 11 k-points, spin-polarised): 79 s on 16 vCPUs (AMD EPYC)."]}}